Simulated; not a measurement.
{"material": "amorphous Al₀.₅Ti₀.₅O₁.₅N₀.₁₇ on monolayer MoS₂", "family": "amorphous insulators on monolayer channels", "design": {"channel": "MoS2", "host": "Ti", "guest": "Al", "share": 0.5, "nitrogen": 0.1}, "what": "one periodic stack of amorphous Al₀.₅Ti₀.₅O₁.₅N₀.₁₇ and monolayer MoS₂, with two interfaces", "formula": "Al24Mo12Ti24H8N8O76S24", "method": "A stack is periodic, with one perfect trigonal prismatic sheet of 12 formula units between the two faces of a film of the insulator. The film was melted and quenched alone by the learned potential PET-MAD, with every mass set to 25 u, and four hydrogens on each face, which extra anions balance (two H₂O in an oxide). Restraints kept it within 21 Å, the anions apart, and each hydrogen on an anion near its face. That potential, with D3's dispersion, laid the sheet on the film and set the stack's height. Then r²SCAN+rVV10 relaxed its atoms for up to about eight steps at Γ, and r²SCAN at one other k-point lined up the sheet and the film's middle by the potentials at their atoms. The insulator's edges are medians over 6 cells of the glass alone, which PET-MAD quenched and r²SCAN relaxed. They are from PBE0 with 1/ε∞ of exact exchange, in one snapshot of PET-MAD's zero-point and 300 K vibrations. The sheet is cut from the 2H crystal, as r²SCAN+rVV10 relaxes that. Its edges are the free sheet's in HSE06, each moved as spin–orbit coupling moves r²SCAN's. The code is our DFT code, but for the crystal, the spin–orbit shifts and the glass's ε∞, which are VASP's.", "check_against_measurements": {"summary": "This method failed its check, against 20 barriers for holes by photoemission on MoS₂ and WS₂ of one or more layers. A change of insulator was 1.31 eV off (root mean square), where 0.5 was allowed and predicting no change gives 1.28. The values were 1.0 eV off, and the worst, one each of TiO₂ and ZnO, 2.5 eV. Three changes of channel on silica were 0.95 eV off, against 0.57. Six conduction edges by internal photoemission were from 0.4 eV too low to 1.4 eV too high. These figures are from before hydrogen was tethered to the anions in the melt. The channel's gap, which the barrier for electrons subtracts, is unchecked, as are the density, the permittivity and the bonds.", "properties": {}}, "caveats": ["The barriers rest on the dipoles of the film's faces, which the potential and the assumed amount of hydrogen set, and the standard errors leave that out. The potential feels no long-range field, and nothing keeps a film unpolarised. So a stack's barriers are for the film's middle, between faces whose own can differ by 2 eV. An insulator that is grown on a sheet may meet it quite differently, and its screening of the sheet's gap isn't included.", "A stack has a gap if r²SCAN gives it over 0.3 eV at its one k-point. The others are averaged in, and the mean is unsound if they are the majority.", "By our own rule, a cell is partly crystallised if its cations' strongest Bragg peak is over half a perfect crystal's. Glassy ones have 0.15 to 0.4 of it, and some lie between.", "The hybrid's gaps of these glasses can miss those of real films by about 2 eV either way. Silica's is 9.9 eV against a measured 8.9 (Afanas'ev and Stesmans, 2000).", "The quick quench leaves defects in some films, such as molecules of water, or silicon with under four anions."], "against_photoemission": "This very pair wasn't compared. In the check's Al₂O₃ on monolayer MoS₂, the insulator's conduction edge over the channel's valence edge is 0.31 eV above one group's measured value, and the barrier for holes is 0.61 eV below one group's measured value. In the check's Al₂O₃ on multilayer MoS₂, the barrier for holes is within 0.1 eV of the median of 2 series of measurements (whose values span 0.0 eV). In the check's TiO₂ on monolayer MoS₂, the barrier for holes is within 0.1 eV of one group's measured value. In the check's TiO₂ on multilayer MoS₂, the barrier for holes is 2.49 eV above one group's measured value. Those two groups' measurements conflict by about 2.5 eV, once the calculated change with thickness is allowed for. In the check's Al₀.₅₇Hf₀.₄₃O₁.₇₂ on multilayer MoS₂, the barrier for holes is 0.18 eV below one group's measured value. In the check's Al₀.₇₁Hf₀.₂₉O₁.₆₅ on multilayer MoS₂, the barrier for holes is 0.25 eV below one group's measured value. Nitrogen moves the valence edge, and this design may miss by another amount.", "this_stack": {"electron_barrier_ev": 1.349, "hole_barrier_ev": 1.437, "r2scan_gap_at_one_k_point_ev": 2.123}, "mean_of_all_stacks": {"electron_barrier_ev": 1.05, "hole_barrier_ev": 1.733, "percent_with_a_gap": 100.0}, "partly_crystallised": false, "strongest_bragg_peak_of_the_cations": 0.209, "closest_pair_across_without_hydrogen": {"atoms": "S–O", "angstrom": 2.99}, "hydrogens_on_no_anion": 0, "oxygens_with_two_or_more_hydrogens": 0, "quench_ps": 14.7, "structure_from_learned_potential": {"lattice_angstrom": [[11.0, 0.0, 0.0], [-5.5, 9.526, 0.0], [0.0, 0.0, 26.458]], "sites_fractional": [["Mo", 0.1528, 0.6754, 0.0541], ["S", 0.8207, 0.3455, 0.9974], ["S", 0.8194, 0.343, 0.114], ["Mo", 0.3195, 0.0088, 0.0541], ["S", 0.9858, 0.6759, 0.996], ["S", 0.9879, 0.6772, 0.1136], ["Mo", 0.1538, 0.1757, 0.0549], ["S", 0.8202, 0.8421, 0.996], ["S", 0.8198, 0.8417, 0.1135], ["Mo", 0.3201, 0.5087, 0.0542], ["S", 0.9859, 0.1761, 0.9971], ["S", 0.9868, 0.1756, 0.1139], ["Mo", 0.4851, 0.8409, 0.054], ["S", 0.1524, 0.508, 0.9959], ["S", 0.1547, 0.5106, 0.1133], ["Mo", 0.4865, 0.3427, 0.0543], ["S", 0.1524, 0.0088, 0.9957], ["S", 0.1536, 0.0089, 0.1133], ["Mo", 0.6531, 0.6754, 0.0545], ["S", 0.3198, 0.3422, 0.9956], ["S", 0.3207, 0.3432, 0.1131], ["Mo", 0.8202, 0.0079, 0.0549], ["S", 0.4867, 0.6749, 0.9954], ["S", 0.4861, 0.6757, 0.1129], ["Mo", 0.6527, 0.1764, 0.0549], ["S", 0.319, 0.8418, 0.9952], ["S", 0.3184, 0.8415, 0.1126], ["Mo", 0.8196, 0.5106, 0.0554], ["S", 0.4872, 0.1763, 0.9956], ["S", 0.4854, 0.176, 0.1131], ["Mo", 0.9864, 0.8424, 0.0547], ["S", 0.6536, 0.5095, 0.9958], ["S", 0.6517, 0.5092, 0.1136], ["Mo", 0.9869, 0.3432, 0.0555], ["S", 0.6536, 0.0093, 0.9963], ["S", 0.653, 0.0083, 0.1126], ["N", 0.1106, 0.4486, 0.7348], ["O", 0.9107, 0.7512, 0.8306], ["Ti", 0.3377, 0.7983, 0.7647], ["O", 0.1384, 0.7399, 0.3986], ["Al", 0.9645, 0.9463, 0.5754], ["N", 0.6105, 0.2574, 0.5953], ["O", 0.4231, 0.2192, 0.3567], ["O", 0.4388, 0.209, 0.7552], ["N", 0.6298, 0.6291, 0.8523], ["O", 0.477, 0.9723, 0.2149], ["O", 0.6375, 0.4803, 0.386], ["O", 0.383, 0.9798, 0.431], ["O", 0.0872, 0.9086, 0.6], ["Ti", 0.148, 0.136, 0.8214], ["Ti", 0.5348, 0.0086, 0.3881], ["Al", 0.6782, 0.7698, 0.6304], ["O", 0.9999, 0.1156, 0.5928], ["O", 0.7011, 0.6631, 0.6757], ["O", 0.1063, 0.0718, 0.6835], ["O", 0.8938, 0.1856, 0.7099], ["N", 0.374, 0.9052, 0.6019], ["O", 0.9058, 0.3749, 0.6205], ["O", 0.419, 0.8151, 0.6998], ["O", 0.0745, 0.1826, 0.8851], ["O", 0.1701, 0.2477, 0.3588], ["O", 0.9126, 0.7556, 0.7293], ["O", 0.2872, 0.2115, 0.5905], ["O", 0.4387, 0.4842, 0.7639], ["Ti", 0.4579, 0.8373, 0.5519], ["N", 0.4984, 0.0204, 0.321], ["Al", 0.4235, 0.0838, 0.4862], ["Ti", 0.7846, 0.841, 0.8361], ["O", 0.5354, 0.0404, 0.5201], ["Ti", 0.2465, 0.5441, 0.5112], ["Al", 0.7828, 0.5678, 0.7051], ["N", 0.6228, 0.3922, 0.6766], ["O", 0.1328, 0.7212, 0.7743], ["Ti", 0.8445, 0.2257, 0.4436], ["O", 0.2809, 0.9356, 0.7133], ["Al", 0.4518, 0.6912, 0.3459], ["O", 0.8225, 0.2134, 0.9008], ["O", 0.6532, 0.6109, 0.4837], ["Al", 0.022, 0.5412, 0.7577], ["O", 0.0856, 0.9933, 0.4058], ["O", 0.3647, 0.5548, 0.6776], ["O", 0.9037, 0.4998, 0.7032], ["Ti", 0.8048, 0.3267, 0.8453], ["Al", 0.0875, 0.0707, 0.3409], ["Al", 0.9802, 0.0119, 0.4497], ["Ti", 0.2672, 0.0099, 0.5874], ["O", 0.4463, 0.9625, 0.7918], ["O", 0.6229, 0.8502, 0.5148], ["Al", 0.0447, 0.4538, 0.6675], ["Al", 0.895, 0.1193, 0.8648], ["O", 0.9076, 0.4942, 0.8093], ["Ti", 0.9938, 0.5291, 0.4268], ["O", 0.7896, 0.8002, 0.5784], ["O", 0.7436, 0.0334, 0.2625], ["O", 0.1781, 0.9682, 0.3252], ["O", 0.4297, 0.8004, 0.3906], ["O", 0.9018, 0.0196, 0.3424], ["Ti", 0.76, 0.5597, 0.8309], ["O", 0.8104, 0.8541, 0.4331], ["Al", 0.0047, 0.2672, 0.7592], ["Al", 0.544, 0.1261, 0.7621], ["O", 0.5241, 0.4568, 0.5724], ["O", 0.7319, 0.4317, 0.878], ["Ti", 0.3426, 0.6768, 0.6435], ["Al", 0.5235, 0.6469, 0.7968], ["Al", 0.5671, 0.9615, 0.2673], ["O", 0.4809, 0.2734, 0.4733], ["Ti", 0.1219, 0.3749, 0.3457], ["Ti", 0.7217, 0.2958, 0.6545], ["N", 0.6878, 0.8046, 0.7763], ["O", 0.8836, 0.4, 0.4709], ["O", 0.0104, 0.2989, 0.2921], ["Ti", 0.3701, 0.0828, 0.309], ["O", 0.374, 0.1164, 0.6521], ["O", 0.9637, 0.1618, 0.4472], ["Ti", 0.2616, 0.0924, 0.7168], ["O", 0.3037, 0.1851, 0.8601], ["O", 0.6258, 0.7359, 0.3612], ["Al", 0.6715, 0.1511, 0.5602], ["Ti", 0.5009, 0.4466, 0.5066], ["O", 0.8229, 0.1957, 0.5234], ["O", 0.3261, 0.6335, 0.5701], ["Al", 0.7505, 0.0635, 0.6777], ["Al", 0.7528, 0.907, 0.3776], ["O", 0.6489, 0.2111, 0.4137], ["Al", 0.5097, 0.3862, 0.734], ["O", 0.1143, 0.3478, 0.6369], ["O", 0.9014, 0.7496, 0.3536], ["Al", 0.0372, 0.8129, 0.7792], ["O", 0.1563, 0.9974, 0.7809], ["O", 0.8869, 0.6221, 0.4369], ["Ti", 0.5514, 0.3038, 0.4047], ["O", 0.7084, 0.0274, 0.4041], ["O", 0.5418, 0.794, 0.611], ["O", 0.9238, 0.2511, 0.8178], ["Al", 0.2913, 0.7732, 0.4325], ["O", 0.9493, 0.9416, 0.5099], ["O", 0.7581, 0.9479, 0.8811], ["Ti", 0.7425, 0.7965, 0.5064], ["Al", 0.9095, 0.1154, 0.2848], ["O", 0.6629, 0.2241, 0.8081], ["O", 0.1668, 0.2607, 0.7713], ["O", 0.6843, 0.5036, 0.7653], ["Al", 0.7823, 0.8072, 0.7209], ["O", 0.4782, 0.7718, 0.283], ["O", 0.3583, 0.4733, 0.4909], ["O", 0.1635, 0.6264, 0.6503], ["O", 0.3831, 0.6823, 0.7962], ["O", 0.343, 0.7665, 0.4959], ["O", 0.0524, 0.0823, 0.2702], ["O", 0.968, 0.3711, 0.3888], ["O", 0.1704, 0.5736, 0.45], ["O", 0.7477, 0.1154, 0.6138], ["O", 0.2727, 0.0239, 0.5207], ["O", 0.289, 0.5394, 0.3398], ["O", 0.0921, 0.3926, 0.5367], ["O", 0.3315, 0.3088, 0.6902], ["Ti", 0.1677, 0.216, 0.6379], ["Al", 0.2804, 0.4339, 0.7285], ["O", 0.9514, 0.022, 0.818], ["N", 0.6138, 0.1152, 0.6972], ["Ti", 0.4298, 0.9768, 0.6675], ["O", 0.3818, 0.1429, 0.2453], ["Ti", 0.4912, 0.3153, 0.6213], ["O", 0.7686, 0.9145, 0.674], ["Ti", 0.7741, 0.6623, 0.4019], ["Al", 0.078, 0.8449, 0.3744], ["Ti", 0.959, 0.2644, 0.5782], ["H", 0.3983, 0.7187, 0.2613], ["H", 0.5221, 0.9831, 0.1828], ["H", 0.1282, 0.136, 0.2472], ["H", 0.4137, 0.0926, 0.2228], ["H", 0.7471, 0.1575, 0.9239], ["H", 0.5899, 0.5987, 0.8878], ["H", 0.3805, 0.1747, 0.8479], ["H", 0.1335, 0.2443, 0.9112]]}, "structure_after_r2scan": {"lattice_angstrom": [[11.0, 0.0, 0.0], [-5.5, 9.526, 0.0], [0.0, 0.0, 26.458]], "sites_fractional": [["Mo", 0.1432, 0.6811, 0.0546], ["S", 0.8111, 0.351, 0.9971], ["S", 0.8097, 0.3484, 0.1147], ["Mo", 0.3104, 0.0147, 0.0546], ["S", 0.9759, 0.6813, 0.9959], ["S", 0.9779, 0.6821, 0.1142], ["Mo", 0.1439, 0.1813, 0.0554], ["S", 0.8109, 0.8477, 0.9959], ["S", 0.8105, 0.8478, 0.1142], ["Mo", 0.3101, 0.5147, 0.0549], ["S", 0.9773, 0.1819, 0.9971], ["S", 0.977, 0.1808, 0.1146], ["Mo", 0.4759, 0.8474, 0.0544], ["S", 0.1425, 0.5133, 0.9959], ["S", 0.1441, 0.5155, 0.1141], ["Mo", 0.477, 0.3482, 0.0549], ["S", 0.1434, 0.0149, 0.9959], ["S", 0.1445, 0.0147, 0.1142], ["Mo", 0.6435, 0.6817, 0.0551], ["S", 0.3099, 0.3478, 0.9959], ["S", 0.3108, 0.3485, 0.1141], ["Mo", 0.811, 0.0142, 0.0551], ["S", 0.4767, 0.6807, 0.9956], ["S", 0.4765, 0.682, 0.1139], ["Mo", 0.6438, 0.1825, 0.0551], ["S", 0.3094, 0.8477, 0.9953], ["S", 0.3092, 0.8471, 0.1133], ["Mo", 0.8101, 0.5157, 0.0556], ["S", 0.4776, 0.182, 0.9956], ["S", 0.4766, 0.1814, 0.1139], ["Mo", 0.9772, 0.8482, 0.0552], ["S", 0.644, 0.5153, 0.996], ["S", 0.6427, 0.515, 0.1143], ["Mo", 0.9766, 0.3482, 0.0558], ["S", 0.644, 0.0151, 0.9962], ["S", 0.644, 0.0144, 0.1129], ["N", 0.1141, 0.4479, 0.7352], ["O", 0.914, 0.751, 0.8304], ["Ti", 0.3401, 0.7968, 0.7639], ["O", 0.1421, 0.7386, 0.3995], ["Al", 0.9647, 0.9448, 0.5743], ["N", 0.6119, 0.2554, 0.5939], ["O", 0.4232, 0.2152, 0.3601], ["O", 0.4412, 0.2073, 0.7546], ["N", 0.631, 0.6276, 0.8517], ["O", 0.4777, 0.9751, 0.2156], ["O", 0.6489, 0.4741, 0.385], ["O", 0.3871, 0.9775, 0.4319], ["O", 0.0863, 0.9061, 0.5993], ["Ti", 0.1501, 0.1346, 0.822], ["Ti", 0.5383, 0.0034, 0.3889], ["Al", 0.6796, 0.7676, 0.6299], ["O", 0.0026, 0.1149, 0.5921], ["O", 0.7036, 0.6615, 0.6753], ["O", 0.1086, 0.0691, 0.6829], ["O", 0.8986, 0.182, 0.7105], ["N", 0.3748, 0.9037, 0.6017], ["O", 0.9073, 0.3746, 0.6207], ["O", 0.4224, 0.8152, 0.6992], ["O", 0.0762, 0.1834, 0.8853], ["O", 0.1704, 0.2454, 0.3585], ["O", 0.9155, 0.7541, 0.729], ["O", 0.291, 0.2128, 0.5906], ["O", 0.4409, 0.4818, 0.7642], ["Ti", 0.4584, 0.8339, 0.552], ["N", 0.5021, 0.0214, 0.3217], ["Al", 0.4261, 0.0819, 0.4869], ["Ti", 0.7867, 0.8396, 0.8363], ["O", 0.5372, 0.0367, 0.5204], ["Ti", 0.2498, 0.5423, 0.5107], ["Al", 0.7867, 0.5671, 0.7048], ["N", 0.6256, 0.3904, 0.6758], ["O", 0.1353, 0.7205, 0.7743], ["Ti", 0.8477, 0.2288, 0.4448], ["O", 0.2805, 0.9323, 0.7118], ["Al", 0.4514, 0.6875, 0.3448], ["O", 0.8236, 0.2122, 0.9018], ["O", 0.6563, 0.6065, 0.4826], ["Al", 0.0254, 0.5401, 0.7584], ["O", 0.0872, 0.9914, 0.4054], ["O", 0.3679, 0.5539, 0.678], ["O", 0.9079, 0.4994, 0.7039], ["Ti", 0.807, 0.3262, 0.8461], ["Al", 0.0901, 0.0684, 0.3404], ["Al", 0.9797, 0.01, 0.4486], ["Ti", 0.2673, 0.0083, 0.5879], ["O", 0.4488, 0.9612, 0.7908], ["O", 0.619, 0.8418, 0.5127], ["Al", 0.0465, 0.4541, 0.6679], ["Al", 0.8965, 0.1186, 0.8651], ["O", 0.91, 0.4925, 0.8096], ["Ti", 0.0028, 0.5295, 0.4261], ["O", 0.7895, 0.799, 0.5773], ["O", 0.7446, 0.0309, 0.2624], ["O", 0.1818, 0.9664, 0.3254], ["O", 0.4312, 0.7967, 0.3902], ["O", 0.9037, 0.013, 0.3413], ["Ti", 0.7627, 0.5592, 0.8305], ["O", 0.8119, 0.8494, 0.432], ["Al", 0.0075, 0.2664, 0.7598], ["Al", 0.5478, 0.1259, 0.7622], ["O", 0.5274, 0.4585, 0.5729], ["O", 0.7364, 0.4342, 0.8784], ["Ti", 0.3446, 0.6745, 0.6434], ["Al", 0.5261, 0.6455, 0.7967], ["Al", 0.5682, 0.9613, 0.2672], ["O", 0.4874, 0.2729, 0.4739], ["Ti", 0.1216, 0.372, 0.3453], ["Ti", 0.7225, 0.2935, 0.6536], ["N", 0.6916, 0.8025, 0.776], ["O", 0.896, 0.4031, 0.4721], ["O", 0.0095, 0.2949, 0.2921], ["Ti", 0.3745, 0.084, 0.3108], ["O", 0.3769, 0.1157, 0.6517], ["O", 0.964, 0.1604, 0.4462], ["Ti", 0.2632, 0.0901, 0.7169], ["O", 0.3056, 0.181, 0.8608], ["O", 0.6239, 0.7286, 0.3595], ["Al", 0.6739, 0.148, 0.5599], ["Ti", 0.5046, 0.4444, 0.5069], ["O", 0.8252, 0.1947, 0.5233], ["O", 0.3299, 0.6311, 0.5703], ["Al", 0.7547, 0.0634, 0.678], ["Al", 0.7531, 0.8979, 0.3754], ["O", 0.6556, 0.2063, 0.4171], ["Al", 0.512, 0.385, 0.7336], ["O", 0.114, 0.3464, 0.6365], ["O", 0.9056, 0.7452, 0.3544], ["Al", 0.04, 0.8122, 0.7789], ["O", 0.1582, 0.9963, 0.7801], ["O", 0.8927, 0.6203, 0.4384], ["Ti", 0.5591, 0.3003, 0.4058], ["O", 0.7088, 0.0188, 0.4008], ["O", 0.5446, 0.7949, 0.6106], ["O", 0.9251, 0.2504, 0.8181], ["Al", 0.295, 0.7707, 0.4328], ["O", 0.9486, 0.9406, 0.5089], ["O", 0.7582, 0.9478, 0.8805], ["Ti", 0.7426, 0.7928, 0.5052], ["Al", 0.9111, 0.1109, 0.2846], ["O", 0.664, 0.2249, 0.8088], ["O", 0.1687, 0.2588, 0.7721], ["O", 0.6871, 0.5014, 0.7647], ["Al", 0.786, 0.8067, 0.7203], ["O", 0.4769, 0.772, 0.2826], ["O", 0.3618, 0.4706, 0.4909], ["O", 0.1661, 0.6259, 0.6499], ["O", 0.3855, 0.6807, 0.7952], ["O", 0.3373, 0.7611, 0.497], ["O", 0.056, 0.0808, 0.2698], ["O", 0.9675, 0.3717, 0.3876], ["O", 0.1802, 0.5687, 0.4469], ["O", 0.7504, 0.116, 0.614], ["O", 0.2761, 0.0259, 0.5214], ["O", 0.2876, 0.5368, 0.338], ["O", 0.0947, 0.3924, 0.5365], ["O", 0.3311, 0.307, 0.6906], ["Ti", 0.1695, 0.2147, 0.638], ["Al", 0.2829, 0.4333, 0.729], ["O", 0.9543, 0.0201, 0.8189], ["N", 0.6177, 0.1153, 0.6973], ["Ti", 0.4322, 0.9763, 0.6671], ["O", 0.388, 0.1519, 0.2481], ["Ti", 0.4935, 0.3138, 0.6203], ["O", 0.7702, 0.9127, 0.6733], ["Ti", 0.7801, 0.6572, 0.4029], ["Al", 0.0821, 0.8436, 0.3749], ["Ti", 0.9628, 0.2647, 0.5787], ["H", 0.3991, 0.718, 0.2602], ["H", 0.5234, 0.9884, 0.1835], ["H", 0.1309, 0.1304, 0.246], ["H", 0.4219, 0.1044, 0.2251], ["H", 0.7434, 0.1508, 0.9224], ["H", 0.594, 0.5942, 0.8873], ["H", 0.3877, 0.1853, 0.8459], ["H", 0.137, 0.2488, 0.9103]]}, "definitions": "The barrier for holes is the channel's valence edge less the insulator's, and that for electrons is the insulator's conduction edge less the channel's. By our own rule, the glass's valence edge passes over one filled level for every 20 anions, which in oxides usually puts it 0.2 to 0.7 eV under the highest, and with nitrogen can put it further. Its conduction edge passes over up to as many empty levels that are spread over fewer than ten atoms.", "run_times": ["r²SCAN and HSE06 on the channel in our DFT code, 2 runs (3 to 12 atoms): 8 to 30 s each on 16 vCPUs (AMD EPYC, Intel Xeon).", "melt, quench and vibrations of the glass with PET-MAD, 6 runs (112 atoms): 2,227 to 2,305 s each on 4 vCPUs (AMD EPYC).", "r²SCAN relaxation of the glass in our DFT code, 6 runs (112 atoms): 220 to 938 s each on 16 vCPUs (AMD EPYC).", "levels of the glass in our DFT code, once with HSE06 and twice with dielectric-dependent PBE0, 6 runs (112 atoms): 280 to 652 s each on 16 vCPUs (AMD EPYC).", "melt and quench of the film with PET-MAD, 16 runs (140 atoms): 2,239 to 4,542 s each on 4 vCPUs (AMD EPYC).", "relaxation of the sheet on the film with PET-MAD and D3, 16 runs (176 atoms): 409 to 1,082 s each on 4 vCPUs (AMD EPYC).", "r²SCAN+rVV10 relaxation of the stack in our DFT code, 16 runs (176 atoms): 71 to 265 s each on 16 vCPUs (AMD EPYC, Intel Xeon)."]}